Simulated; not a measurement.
{"formula": "K2AgBr4", "space_group": "P4/mmm", "property": "Bader charges", "method": {"name": "r²SCAN+rVV10, with Bader's analysis of the density", "program": "our DFT code", "known_error": "In our tests on over 100 crystals, our DFT code's and VASP's mean charges of an element differed by 0.01 e in the median, and by about 0.3 e at most, in perchlorates, where our DFT code's match a calculation with all the electrons."}, "notes": ["A Bader charge is not an oxidation state: in a salt it's usually smaller, and in an alloy it also counts how the atoms share the space.", "Our own script averages the atoms' charges, and gives any maximum of the density on a bond between two like atoms of a non-metal or metalloid to those atoms.", "The remaining notes are on the crystal's structure and ground state.", "r²SCAN+rVV10 can choose the wrong magnetic order, or give one to a crystal that really has none."], "caution": "The crystal's structure or ground state is in some doubt; see the notes after the results.", "structure": {"cell": {"a": 7.431, "c": 4.167}, "sites": [["K", "2e", 0, 0.5, 0.5], ["Ag", "1a", 0, 0, 0], ["Br", "4j", 0.2458, 0.2458, 0]], "relaxed_in": "r²SCAN+rVV10", "starting_structure": "a calculated one, made by putting other elements into a structure from the Materials Project or the Crystallography Open Database and relaxing it with the learned potential PET-OMat"}, "values": {"mean_charges_e": {"K": 0.85, "Ag": 0.58, "Br": -0.57}, "mean_basin_volumes_Å3": {"K": 21.1, "Ag": 23.5, "Br": 38.5}}, "ground_state": {"method": "r²SCAN+rVV10", "program": "our DFT code", "energy_above_hull_meV_per_atom": 33, "magnetic_order": "antiferromagnetic"}, "notes_on_the_results": {"notes": ["The basins leave out 5% of the cell, where the density is under 0.001 electrons per bohr³.", "The remaining notes are on the crystal's structure and ground state.", "In r²SCAN+rVV10, a gap as narrow as this crystal's is often half the real one, or less."]}, "run_times": {"this_property": ["Our DFT code, r²SCAN+rVV10 single point with Bader charges (14 atoms, 96 k-points, spin-polarised): 29 s on 16 vCPUs (Intel Xeon)."]}}